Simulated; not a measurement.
{"formula": "La2H2ICl3", "space_group": "P3m1", "property": "band gap", "method": {"name": "HSE06, without phonons or spin–orbit coupling, but for the values that name the coupling", "program": "dft"}, "notes": ["The change that spin–orbit coupling makes to the gap is from HSE06 made self-consistent with it.", "Coordinates of k are in the reciprocal axes of the conventional cell."], "caution": "The crystal's structure or ground state is in some doubt; see the notes after the results.", "structure": {"cell": {"a": 4.083, "c": 13.5}, "sites": [["La", "1a", 0, 0, 0], ["La", "1a", 0, 0, 0.4691], ["H", "1b", "1/3", "2/3", 0.4691], ["H", "1c", "2/3", "1/3", 0.9959], ["I", "1b", "1/3", "2/3", 0.8339], ["Cl", "1b", "1/3", "2/3", 0.1283], ["Cl", "1c", "2/3", "1/3", 0.3389], ["Cl", "1c", "2/3", "1/3", 0.5993]], "relaxed_in": "r²SCAN+rVV10", "starting_structure": "a calculated one from the Open Quantum Materials Database"}, "values": {"band_gap_eV": 4.53, "gap_type": "direct", "valence_top_at": "Γ", "conduction_bottom_at": "Γ", "least_direct_gap_eV": 4.53, "band_gap_with_spin_orbit_eV": 4.2, "least_direct_gap_with_spin_orbit_eV": 4.2}, "ground_state": {"method": "r²SCAN+rVV10", "program": "dft", "energy_above_hull_meV_per_atom": 4, "band_gap_eV": 3.59, "band_gap_with_spin_orbit_eV": 3.28, "magnetic_order": "none"}, "notes_on_the_results": {"notes": ["The valence bands are as high at a point near k = (0.04, 0.01, 0.5), to within 0.01 eV.", "The remaining notes are on the crystal's structure and ground state.", "The crystal's relaxation moved far from the starting structure."], "on_the_method": {"known_error": "In our tests on ten ionic halides to which it gave 4 to 6 eV, HSE06 was 1.1 to 2.6 eV narrower than the measured band gap."}}, "run_times": {"this_property": ["HSE06 single point with band energies, 2 runs (8 atoms, 36 k-points): 10 s (bands at 4 k-points) and 17 s (bands at 2 k-points) on 16 vCPUs (Intel Xeon).", "HSE06+SOC single point with band energies (8 atoms, 36 k-points, bands at 2 k-points): 2.6 min on 16 vCPUs (Intel Xeon).", "Together these used 48 vCPU-minutes."]}}